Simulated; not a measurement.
{"reaction": "[Ru(C₂H₃O₂)(H₂O)₅]²⁺ + e⁻ ⇌ [Ru(C₂H₃O₂)(H₂O)₅]⁺", "what": "Reduction of Ru(III) with 1 × acetate, at a net charge of +2, to Ru(II), with no proton", "ligand": {"name": "acetate", "as_a_neutral_molecule": "C₂H₄O₂", "SMILES_without_its_movable_protons,_and_with_its_donors_numbered": "[O-:1]C(C)=[O:2]"}, "about": "An equilibrium in water at 25 °C and infinite dilution, of the sort that decides what wet etches, cleans and polishes dissolve and keep in solution. A complex here has one central atom, and is given in its lowest form found, with whatever number of bound waters that has. Ions and ligands are crossed to fill series, so many of these species would really precipitate, polymerise or react further, or form too slowly to be seen, and none of that is considered.", "series": ["Reduction of M(III) with 1 × acetate, at a net charge of +2, to M(II), with no proton", "Reduction of Ru(III) with 1 × L, at a net charge of +2, to Ru(II), with no proton", "Reduction of Ru(III) with n × acetate, at a net charge of +3 − n, to Ru(II), with no proton", "Reduction of Ru(III) with 1 × acetate, at a net charge of q, to Ru(II), with no proton"], "method": {"solvent": "There are two models of the water, both inside a continuum. The fuller one gives each solute 12 explicit outer waters, beyond any that are bound to its centre. The other has no outer waters. The continuum has no hydrogen bonds, and hydrates small or highly charged ions too weakly, so without outer waters a reaction that neutralises charge is often too favourable by many powers of ten.", "structures": "The learned potential OrbMol-v2, with a cheap continuum and corrections from DFT, searched the number of bound waters, the donors, the protons' places, the shape and the conformation. The lowest forms were then relaxed in B3LYP-D4 by PySCF, in C-PCM water with SMD's radii, with def2-SVP on H to F, def2-TZVP on heavier atoms (less the main groups' f functions), and diffuse functions on N, chalcogens and halogens. They were ranked by their free energy in ωB97M-V, the main method, less 8 kJ/mol for each bound water, which is our estimate of its gain from outer waters. The lowest was given outer waters, as were any close second and any likely form with one or two more bound waters, which may last only among outer ones. The lowest of those was then taken, by that method and the potential's vibrations, or by DFT's own where those were in doubt. It's used in every method. The model with no outer waters uses the form from which that cluster was begun, which needn't be its own lowest. Except under its clusters, a species is described below as it is with no outer waters.", "outer_waters": "The learned potential searched about 250 arrangements of the outer waters on that form, and B3LYP-D4 relaxed the whole of the likeliest cluster in which the solute keeps its protons and ligands. Its vibrations are from one-sided differences of DFT's forces, less the potential's estimate of their anharmonic error. A solute X has the chemical potential of X(H₂O)₁₂, less that of (H₂O)₁₂ at a twelfth of the liquid's concentration. One minimum so stands for the liquid's many arrangements. Bound waters may come off as it relaxes, which leaves more than 12 outer ones, and those further ones are subtracted at water's own chemical potential. The solute's conformation isn't searched again among the waters, so it may keep an inner hydrogen bond that they would really open. A free ligand, or an ion with only water's ligands, usually has the mean of two or three independent searches. Any CCSD(T) value with outer waters is ωB97M-V's, plus what CCSD(T) changes in the reaction without them, in which each proton is for this counted as H₃O⁺ less H₂O. There is none if a species has another form among the waters.", "free_energies": "All methods share the terms for nuclear motion: a rigid rotor with B3LYP-D4's unscaled harmonic vibrations, from differences of its forces, with Grimme's free-rotor entropy for modes under about 100 cm⁻¹. Small imaginary wavenumbers, which waters' nearly free turns often give, count as real. The terms include the spin's multiplicity and the symmetry number, which for a complex and its clusters is that of its donors on the nearest ideal polyhedron, halved if it's chiral and its ligand isn't. A linear complex has the whole molecule's, if that is larger. Other forms, conformers and orbital degeneracy aren't counted. Solutes are at 1 mol/L, and water is the pure liquid.", "energies": "Final energies are single points by PySCF, in the def2-TZVPD basis with density fitting, in SMD's continuum of water at 25 °C, with SMD18's radii for Br and I and at least 2 Å for each metal. Elements past Kr have def2's scalar-relativistic core potentials, and there is no other relativity, no spin–orbit coupling and no counterpoise correction. The second continuum is C-PCM, with 1.2 times the van der Waals radii (1.32 Å for H, and at least 2.4 Å for metals) and no surface tensions. The values in a vacuum are on the same structures. There most ions with two or more negative charges don't bind their last electrons, which only the basis holds in. Open shells are unrestricted. Several fillings of the centre's open shell were tried where its levels lie close. ", "water": "With outer waters, a water molecule's chemical potential is the step from (H₂O)₁₂ to (H₂O)₁₃, by the means of about 16 searches of each. Without them, it's that of one molecule in the continuum, at 55.34 mol/L.", "protons": "With outer waters, the proton's chemical potential is calculated, as the step from (H₂O)₁₂ to H⁺(H₂O)₁₂. Without them it isn't calculated: its hydration free energy is −1112.5 kJ/mol, which Tissandier and colleagues derived from measurements (as given by Kelly, Cramer and Truhlar, J. Phys. Chem. B 111, 408).", "electrons": "The electron is at the standard hydrogen electrode, with H₂ gas at 1 bar calculated in the same method.", "properties": "Charges, spins and Wiberg's bond orders are of ωB97M-V's orbitals in SMD, in intrinsic atomic orbitals that are built on the free atoms' Hartree–Fock orbitals. The frontier levels are that calculation's too, where the lowest empty one is often a diffuse state, and the dipole is about the centre of mass.", "tests": "Of 464 species that were searched again with twice the starts, 13 came out over 14 kJ/mol lower with outer waters, which is 2.5 powers of ten in a constant, and 13 as much higher. The largest fall was 25 kJ/mol. Of 925 searches of outer waters on ions that had several, 1 ended over 25 kJ/mol above their middle one, or the lower of two. Such a stray is left out, but wouldn't be noticed in a complex with a ligand, which nearly always has only one. In 189 reactions with no outer waters, ωB97M-V/def2-QZVPPD was 2.9 kJ/mol from the main method on average (4.2% of their free energies' mean size). In 189 reactions with no outer waters, ωB97M-V by Psi4 was 0.9 kJ/mol from the main method on average (1.3% of their free energies' mean size).", "runs": "The runs below include those on rival forms, whose warnings needn't apply to the forms that are used."}, "doubts": ["Some of these results are doubtful; see the notes after them."], "results": [{"model": "with 12 outer waters", "equation": "[Ru(C₂H₃O₂)(H₂O)₅]²⁺ + e⁻ ⇌ [Ru(C₂H₃O₂)(H₂O)₅]⁺", "known_error": "Against 76 potentials that were measured, or follow from measured constants, ωB97M-V's values with 12 outer waters were 0.20 V off on average (34% of their mean size), with a mean error of +0.12. The other methods' average misses were: PBE0-D3(BJ) 0.19, r²SCAN-D4 0.31, CCSD(T) 0.08 (on 12). Between like-charged cases that differ only in the ion or the ligand, the 104 changes were off by 35% of their measured mean size, and 96% of the 83 of 0.2 V or more had the right sign. Within one oxidation state, the 46 changes were off by 14% of their measured mean size, and 100% of the 35 of 0.2 V or more had the right sign. The check of ωB97M-V, whose marks were 0.3 V, 50% and 85%, was passed. For the 13 with this case's charges, the mean error was +0.08, with a standard deviation of 0.17. For the 5 with this ion, the mean error was +0.05, with a standard deviation of 0.07. Too few have this ligand to give an error for those.", "scatter": "Independent searches of one solute's outer waters scatter by about 6 kJ/mol, which here is a standard deviation of about 0.08 in the value.", "standard potential against the hydrogen electrode, in V": {"ωB97M-V": 0.16, "PBE0-D3(BJ)": 0.05, "r²SCAN-D4": -0.32}, "agreement": "The 3 methods differ in sign, and span 0.48, or 300% of ωB97M-V's value. They share the structures and the model of the water, whose errors aren't in that spread."}, {"model": "with no outer waters", "equation": "[Ru(C₂H₃O₂)(H₂O)₅]²⁺ + e⁻ ⇌ [Ru(C₂H₃O₂)(H₂O)₅]⁺", "known_error": "Against 76 potentials that were measured, or follow from measured constants, ωB97M-V's values with no outer waters were 0.47 V off on average (83% of their mean size), with a mean error of +0.43. The other methods' average misses were: PBE0-D3(BJ) 0.36, r²SCAN-D4 0.27, LC-ωPBE-D3(BJ) 0.44, CCSD(T) 0.29 (on 12). Between like-charged cases that differ only in the ion or the ligand, the 104 changes were off by 29% of their measured mean size, and 99% of the 83 of 0.2 V or more had the right sign. Within one oxidation state, the 46 changes were off by 18% of their measured mean size, and 100% of the 35 of 0.2 V or more had the right sign. The check of ωB97M-V, whose marks were 0.3 V, 50% and 85%, was missed. For the 13 with this case's charges, the mean error was +0.54, with a standard deviation of 0.17. For the 5 with this ion, the mean error was +0.47, with a standard deviation of 0.24. Too few have this ligand to give an error for those.", "standard potential against the hydrogen electrode, in V": {"ωB97M-V": 0.65, "PBE0-D3(BJ)": 0.27, "r²SCAN-D4": -0.01, "LC-ωPBE-D3(BJ)": 0.31}, "agreement": "The 4 methods differ in sign, and span 0.66, or 102% of ωB97M-V's value. They share the structures and the model of the water, whose errors aren't in that spread.", "in_another_continuum": {"ωB97M-V in C-PCM": 1.03}}], "free_energy's_parts_kJ_per_mol, with H₂ as the reductant": {"ωB97M-V energy in a vacuum": 430.4, "ωB97M-V SMD solvation": 641.3, "the protons' cited hydration": -1112.5, "B3LYP-D4 nuclear motion, with spin and symmetry": -21.6, "total with no outer waters": -62.4, "ωB97M-V change to the model with outer waters": 47.1, "total with 12 outer waters": -15.3}, "species": [{"species": "[Ru(C₂H₃O₂)(H₂O)₅]²⁺", "spin": "doublet", "spins_tried": ["doublet"], "ωB97M-V_⟨S²⟩": 0.752, "coordination_number": 6, "shape": "octahedral", "opposite_each_other": ["H₂O and H₂O", "H₂O and H₂O", "H₂O and carboxyl O of C₂H₃O₂"], "bonds_to_the_centre": [{"donor": "carboxyl O of C₂H₃O₂", "B3LYP-D4_lengths_Å": [1.982], "ωB97M-V_bond_orders": [0.54]}, {"donor": "H₂O", "B3LYP-D4_lengths_Å": [2.037, 2.037, 2.067, 2.082, 2.105], "ωB97M-V_bond_orders": [0.4, 0.4, 0.34, 0.37, 0.32]}], "ωB97M-V_charges_e": {"Ru": 1.41, "C₂H₃O₂": -0.49, "H₂O, on average": 0.22}, "ωB97M-V_spin_on_the_centre": 0.91, "most_positive_proton": {"on": "O", "ωB97M-V_charge_e": 0.455, "B3LYP-D4_bond_length_Å": 0.974}, "ωB97M-V_levels_eV": {"highest filled": -10.106, "lowest empty": -1.476}, "ωB97M-V_dipole_D": 14.8, "ωB97M-V_SMD_solvation_energy_kJ_per_mol": -962.3, "B3LYP-D4_zero_point_energy_kJ_per_mol": 471.2, "symmetry_number": 4, "searched": {"relaxations by the learned potential": 704, "constitutions ranked by DFT": 35, "forms that DFT began to relax": 15}, "B3LYP-D4_harmonic_wavenumbers_cm⁻¹": "40 55 80 102 112 135 146 157 168 173 183 202 212 225 232 240 281 322 387 420 424 429 443 473 484 506 520 572 613 615 700 762 766 778 816 841 945 1019 1045 1056 1315 1380 1407 1419 1571 1588 1592 1593 1598 1640 2986 3049 3131 3174 3692 3696 3707 3709 3750 3773 3774 3778 3786", "B3LYP-D4_atoms_Å": "Ru 0.000 0.000 0.000; O -1.039 1.663 -0.292; C -1.520 2.467 0.619; C -2.281 3.639 0.065; O -1.371 2.296 1.839; H -1.613 4.232 -0.579; H -2.675 4.265 0.874; H -3.105 3.273 -0.567; O -1.741 -1.049 0.138; O 1.731 1.067 -0.125; O 0.018 -0.177 -2.097; O -0.003 0.142 2.078; O 1.062 -1.767 0.156; H -0.350 -1.014 -2.433; H 0.882 0.253 2.465; H 1.563 -1.927 0.976; H 2.295 0.916 -0.905; H -1.934 -1.697 -0.564; H 2.308 1.090 0.659; H -0.504 1.007 2.225; H -1.933 -1.474 0.993; H 1.631 -2.028 -0.590; H -0.495 0.527 -2.535", "its_clusters_with_outer_waters": [{"hydrogen_bonds_given_to_the_outer_waters": 9, "hydrogen_bonds_taken_from_them": 4, "ωB97M-V_charge_on_them_e": 0.6, "B3LYP-D4_bonds_to_the_centre_Å": {"carboxyl O of C₂H₃O₂": [2.035], "H₂O": [2.021, 2.038, 2.049, 2.097, 2.119]}, "ωB97M-V_chemical_potential_less_that_with_no_outer_waters_kJ_per_mol": -65.1}], "the_first_cluster's_B3LYP-D4_atoms_Å": "Ru 0.000 0.000 0.000; O -1.239 1.614 0.013; C -1.320 2.510 0.951; C -2.169 3.705 0.618; O -0.740 2.408 2.049; H -1.704 4.248 -0.220; H -2.265 4.371 1.483; H -3.162 3.372 0.280; O -1.608 -1.248 0.234; O 1.560 1.250 -0.299; O -0.284 -0.179 -2.092; O 0.295 0.046 2.076; O 1.230 -1.625 0.015; H -0.729 -1.057 -2.250; H 1.247 -0.125 2.277; H 2.006 -1.508 0.605; H 2.266 0.963 -0.977; H -1.611 -1.956 -0.463; H 2.064 1.577 0.500; H 0.044 0.983 2.315; H -1.680 -1.655 1.147; H 1.456 -2.155 -0.808; H -0.907 0.526 -2.436; O 3.065 2.059 1.748; H 3.843 2.556 1.452; H 2.545 2.675 2.330; O -1.565 -1.930 2.771; H -0.821 -1.295 2.839; H -1.186 -2.794 2.997; O 2.948 -0.664 1.990; H 3.183 0.292 2.010; H 3.343 -1.081 2.795; O 1.571 -3.037 -2.156; H 1.804 -2.382 -2.858; H 2.247 -3.731 -2.184; O -3.036 -3.884 -3.630; H -3.040 -4.852 -3.566; H -2.902 -3.703 -4.575; O 1.884 -0.828 -3.695; H 1.069 -0.465 -3.280; H 1.782 -0.713 -4.652; O 1.458 3.711 3.151; H 0.594 3.372 2.833; H 1.440 3.589 4.112; O 4.758 -1.133 -0.149; H 4.744 -2.075 -0.378; H 4.169 -1.054 0.634; O -1.217 -2.674 -1.996; H -0.337 -3.093 -2.092; H -1.840 -3.138 -2.608; O 3.458 0.544 -1.904; H 3.953 -0.114 -1.357; H 3.040 0.033 -2.633; O 4.050 -1.841 4.197; H 3.389 -2.217 4.800; H 4.625 -2.590 3.970; O -1.991 1.774 -2.614; H -1.882 1.963 -1.655; H -1.618 2.543 -3.072"}, {"species": "[Ru(C₂H₃O₂)(H₂O)₅]⁺", "spin": "singlet", "spins_tried": ["singlet"], "coordination_number": 6, "shape": "octahedral", "opposite_each_other": ["H₂O and H₂O", "H₂O and H₂O", "H₂O and carboxyl O of C₂H₃O₂"], "bonds_to_the_centre": [{"donor": "carboxyl O of C₂H₃O₂", "B3LYP-D4_lengths_Å": [2.086], "ωB97M-V_bond_orders": [0.37]}, {"donor": "H₂O", "B3LYP-D4_lengths_Å": [2.143, 2.144, 2.144, 2.144, 2.167], "ωB97M-V_bond_orders": [0.29, 0.3, 0.28, 0.28, 0.26]}], "ωB97M-V_charges_e": {"Ru": 0.91, "C₂H₃O₂": -0.66, "H₂O, on average": 0.15}, "most_positive_proton": {"on": "O", "ωB97M-V_charge_e": 0.434, "B3LYP-D4_bond_length_Å": 0.972}, "ωB97M-V_levels_eV": {"highest filled": -8.064, "lowest empty": 0.482}, "ωB97M-V_dipole_D": 9.77, "ωB97M-V_SMD_solvation_energy_kJ_per_mol": -321.0, "B3LYP-D4_zero_point_energy_kJ_per_mol": 467.5, "symmetry_number": 4, "searched": {"relaxations by the learned potential": 528, "constitutions ranked by DFT": 26, "forms that DFT began to relax": 10}, "other_forms": [{"form": "[Ru(C₂H₃O₂)(H₂O)₄]⁺", "spin": "singlet", "shape": "octahedral", "donors": {"carboxyl O of C₂H₃O₂": 2, "H₂O": 4}, "free_energy_above_it_with_no_outer_waters_kJ_per_mol": {"ωB97M-V": 11.4, "PBE0-D3(BJ)": 15.2, "r²SCAN-D4": 10.7, "LC-ωPBE-D3(BJ)": 13.7}}], "B3LYP-D4_harmonic_wavenumbers_cm⁻¹": "42i 50 58 84 102 110 123 123 134 146 157 162 178 210 213 224 278 346 360 373 377 384 388 396 519 539 559 561 628 640 667 670 685 693 701 748 908 962 1021 1046 1346 1392 1426 1460 1524 1580 1591 1593 1596 1602 3043 3124 3162 3449 3539 3730 3733 3737 3775 3778 3800 3802 3808", "B3LYP-D4_atoms_Å": "Ru 0.000 0.000 0.000; O 0.857 1.122 -1.535; C 1.148 0.623 -2.676; C 1.756 1.549 -3.702; O 0.952 -0.589 -2.973; H 2.741 1.158 -4.001; H 1.121 1.557 -4.602; H 1.865 2.571 -3.318; O 1.370 0.913 1.374; O 1.363 -1.590 -0.458; O -1.366 1.594 0.435; O -1.365 -0.841 -1.423; O -0.921 -1.140 1.596; H 1.765 0.293 2.010; H 2.125 1.329 0.926; H 1.034 -2.472 -0.219; H 1.367 -1.559 -1.445; H -1.748 2.003 -0.359; H -0.946 2.327 0.917; H -1.718 -1.707 -1.162; H -0.790 -1.008 -2.201; H -1.571 -0.628 2.106; H -0.296 -1.482 2.256", "its_clusters_with_outer_waters": [{"hydrogen_bonds_given_to_the_outer_waters": 8, "hydrogen_bonds_taken_from_them": 6, "ωB97M-V_charge_on_them_e": 0.28, "B3LYP-D4_bonds_to_the_centre_Å": {"carboxyl O of C₂H₃O₂": [2.104], "H₂O": [2.144, 2.152, 2.153, 2.156, 2.17]}, "ωB97M-V_chemical_potential_less_that_with_no_outer_waters_kJ_per_mol": -25.0}], "the_first_cluster's_B3LYP-D4_atoms_Å": "Ru 0.000 0.000 0.000; O 0.857 1.165 -1.528; C 1.097 0.732 -2.714; C 1.839 1.673 -3.633; O 0.777 -0.418 -3.108; H 2.920 1.495 -3.505; H 1.583 1.475 -4.682; H 1.636 2.722 -3.379; O 1.346 0.854 1.452; O 1.408 -1.523 -0.543; O -1.415 1.563 0.430; O -1.347 -0.804 -1.474; O -0.890 -1.200 1.574; H 2.017 0.236 1.847; H 1.839 1.606 1.047; H 1.279 -2.443 -0.171; H 1.340 -1.594 -1.514; H -2.007 1.702 -0.350; H -0.998 2.442 0.647; H -1.717 -1.673 -1.179; H -0.754 -0.948 -2.247; H -1.408 -0.618 2.191; H -0.229 -1.688 2.129; O -2.218 -2.938 -0.065; H -1.843 -2.398 0.674; H -3.173 -2.983 0.095; O 0.991 -2.655 2.855; H 1.125 -3.269 2.081; H 0.755 -3.209 3.614; O -0.211 3.836 1.248; H 0.664 3.712 0.818; H -0.090 3.478 2.152; O 3.021 -0.883 2.656; H 2.348 -1.577 2.875; H 3.396 -0.590 3.500; O 4.122 -1.611 0.207; H 3.946 -1.374 1.143; H 3.240 -1.478 -0.203; O 0.061 2.143 3.524; H 0.587 1.615 2.876; H 0.620 2.234 4.309; O -2.265 0.704 2.919; H -2.232 1.113 2.026; H -1.531 1.167 3.379; O 3.966 -4.364 0.024; H 4.479 -4.785 0.730; H 4.132 -3.392 0.125; O -2.866 1.464 -1.854; H -3.824 1.349 -1.763; H -2.493 0.554 -1.876; O 1.320 -3.932 0.549; H 0.635 -4.554 0.199; H 2.221 -4.283 0.346; O -0.829 -5.291 -0.402; H -1.413 -4.507 -0.263; H -1.177 -5.976 0.189; O 2.103 2.984 -0.047; H 1.735 2.431 -0.783; H 2.966 3.311 -0.340"}], "notes_on_the_results": {"doubts": ["[Ru(C₂H₃O₂)(H₂O)₅]²⁺: In a cluster with outer waters: It has an imaginary wavenumber of 107i cm⁻¹, which was counted as real, so it may not be a minimum."]}, "run_times": ["a search by a learned potential (OrbMol-v2, with a cheap continuum), with single points by B3LYP-D4 in C-PCM water in PySCF, 4 runs (3 to 26 atoms): 18 to 409 s each on 8 vCPUs (AMD EPYC, Intel Xeon).", "relaxation of the likeliest forms by B3LYP-D4 in C-PCM water, in PySCF, 4 runs (23 atoms): 398 to 1,655 s each on 8 vCPUs (AMD EPYC).", "a search by a learned potential (OrbMol-v2, with a cheap continuum), with single points and forces by B3LYP-D4 in C-PCM water in PySCF, 4 runs (23 to 26 atoms): 434 to 807 s each on 8 vCPUs (AMD EPYC).", "relaxation of the likeliest forms by B3LYP-D4 in C-PCM water, in PySCF (3 atoms): 17 s on 4 vCPUs (AMD EPYC).", "vibrations by B3LYP-D4 in C-PCM water, in PySCF, 2 runs (2 to 3 atoms): 5 to 7 s each on 4 vCPUs (AMD EPYC).", "def2-TZVPD single points in PySCF, in four functionals in SMD water, and in ωB97M-V also in C-PCM and a vacuum, 10 runs (2 to 23 atoms): 5 to 944 s each on 4 vCPUs (AMD EPYC, Intel Xeon).", "vibrations by B3LYP-D4 in C-PCM water, in PySCF, 3 runs (20 to 23 atoms): 342 to 755 s each on 16 vCPUs (AMD EPYC).", "a search of outer waters by a learned potential (OrbMol-v2, with a cheap continuum), 2 runs (59 atoms): 619 to 1,242 s each on 32 vCPUs (AMD EPYC, Intel Xeon).", "relaxation with outer waters by B3LYP-D4 in C-PCM water, in PySCF (59 atoms): 1,028 s on 32 vCPUs (AMD EPYC).", "vibrations with outer waters by B3LYP-D4 in C-PCM water, in PySCF, 7 runs (59 atoms): 1,685 to 2,531 s each on 32 vCPUs (AMD EPYC, Intel Xeon).", "def2-TZVPD single points in PySCF, in three functionals in SMD water, 2 runs (59 atoms): 883 to 1,410 s each on 32 vCPUs (AMD EPYC, Intel Xeon).", "relaxation with outer waters by B3LYP-D4 in C-PCM water, in PySCF (59 atoms): 1,034 s on 16 vCPUs (Intel Xeon).", "relaxation by B3LYP-D4 in C-PCM water, in PySCF (2 atoms): 17 s on 4 vCPUs (AMD EPYC)."]}